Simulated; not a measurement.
{"formula": "CsMgSbS3", "space_group": "P2_1/m", "property": "electric field gradients and quadrupole couplings", "method": {"name": "r²SCAN+rVV10", "program": "dft", "known_error": "In our tests on 74 crystals, 83 quadrupole couplings of various elements lay typically 10% from the measured ones, and within 25% four times in five, though small ones can be far off."}, "notes": ["The gradients are for atoms at rest. Vzz is the tensor's principal value of largest size. A coupling is the size of eQVzz/h, for the isotope's tabulated quadrupole moment Q (Stone, IAEA, INDC(NDS)-0833, 2021). A site's number counts its element's sites in the structure's order.", "Spin–orbit coupling is left out, which can move the gradients at and beside Sb. In our tests it moved some heavy elements' by next to nothing, and Bi's in Bi₂Se₃ by over half.", "The remaining notes are on the crystal's structure and ground state.", "The gap in r²SCAN+rVV10 is typically 20 to 30% too narrow, by our tests."], "structure": {"cell": {"a": 9.494, "b": 4.069, "c": 10.014, "beta": 106.19}, "sites": [["Cs", "2e", 0.1803, 0.25, 0.2189], ["Sb", "2e", 0.6494, 0.25, 0.1338], ["Mg", "2e", 0.0984, 0.25, 0.6024], ["S", "2e", 0.1574, 0.25, 0.8584], ["S", "2e", 0.5671, 0.25, 0.8802], ["S", "2e", 0.829, 0.25, 0.4934]], "relaxed_in": "r²SCAN+rVV10", "starting_structure": "a guess, made by putting other elements into a known structure and scaling its cell"}, "values": {"sites": {"Cs": {"Vzz_1e21_V_per_m2": -7.94, "asymmetry": 0.39, "isotope": "133Cs", "quadrupole_coupling_size_MHz": 0.659, "highest_NQR_line_MHz": 0.139}, "Sb": {"Vzz_1e21_V_per_m2": -21.8, "asymmetry": 0.05, "Vzz_axis": "towards a neighbouring S", "isotope": "121Sb", "quadrupole_coupling_size_MHz": 286, "highest_NQR_line_MHz": 85.7}, "Mg": {"Vzz_1e21_V_per_m2": 0.69, "asymmetry": 0.68, "isotope": "25Mg", "quadrupole_coupling_size_MHz": 3.34, "highest_NQR_line_MHz": 0.933}, "S1": {"Vzz_1e21_V_per_m2": -6.9, "asymmetry": 0.65, "isotope": "33S", "quadrupole_coupling_size_MHz": 11.6, "highest_NQR_line_MHz": 6.19}, "S2": {"Vzz_1e21_V_per_m2": 9.34, "asymmetry": 0.03, "isotope": "33S", "quadrupole_coupling_size_MHz": 15.7, "highest_NQR_line_MHz": 7.84}, "S3": {"Vzz_1e21_V_per_m2": -1.14, "asymmetry": 0.12, "isotope": "33S", "quadrupole_coupling_size_MHz": 1.91, "highest_NQR_line_MHz": 0.96}}}, "ground_state": {"method": "r²SCAN+rVV10", "program": "dft", "energy_above_hull_meV_per_atom": 83, "magnetic_order": "none"}, "notes_on_the_results": {"notes": ["By Löwdin's projections, Sb's p orbital along the axis of Vzz holds 0.85 electrons, and the two across it 0.74 each on average. These counts move charge from anions to cations, so they compare only between sites with like neighbours, and to about 0.03 electron. In our tests an imbalance of under 0.2 electron followed the gradient poorly."]}, "run_times": {"this_property": ["r²SCAN+rVV10 single point with electric field gradients (12 atoms, 100 k-points): 12 s on 16 vCPUs (Intel Xeon).", "r²SCAN+rVV10 single point (12 atoms, 100 k-points): 20 s on 16 vCPUs (Intel Xeon).", "Together these used 8.5 vCPU-minutes."]}}